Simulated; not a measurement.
{"formula": "TmAlS3", "space_group": "Ama2", "property": "effective masses", "method": {"name": "r²SCAN+rVV10 without spin–orbit coupling or phonons, as the bare bands' conductivity masses, averaged over each edge's carriers at 300 K", "program": "Our DFT code and BoltzTraP2 26.3.1", "known_error": "We have no test with 4f electrons in the core, and in our tests against HSE06 with spin–orbit coupling, r²SCAN's mean masses were 8% off for the electrons of 12 semiconductors and 13% off for the holes of nine, which were mostly too light."}, "notes": ["The layers lie in the ac plane.", "A carrier's mass is the harmonic mean over directions.", "The distance to the next band is the least at one k-point, among the states within 0.1 eV of the edge.", "Real 4f levels, which are left out, can lie within the gap, and then take the place of a band edge.", "Coordinates of k are in the reciprocal axes of the conventional cell.", "The remaining notes are on the crystal's structure and ground state.", "Tm is calculated as trivalent, with its 4f electrons held in the core, so their moment and levels are left out. Its PAW file is pslibrary's, regenerated with an added f projector that was set by agreement with VASP.", "Tm's empty 4f level may really lie below the conduction band, and narrow the gap.", "The gap in r²SCAN+rVV10 is usually too narrow, unless a real 4f level lies inside it."], "structure": {"cell": {"a": 3.821, "b": 20.634, "c": 6.253}, "sites": [["Tm", "4b", 0.25, 0.1707, 0], ["Al", "4b", 0.25, 0.3813, 0.0664], ["S", "4b", 0.25, 0.0744, 0.706], ["S", "4b", 0.25, 0.2816, 0.2323], ["S", "4b", 0.25, 0.3869, 0.7137]], "relaxed_in": "r²SCAN+rVV10", "starting_structure": "a calculated one from the Alexandria database"}, "values": {"electron_mass_mₑ": 0.64, "electron_masses_by_direction_mₑ": {"along a": 0.27, "along c": 1.5, "along b": 3.2}, "electron_mass_within_layers_mₑ": 0.45, "electron_density_of_states_mass_mₑ": 0.99, "effective_density_of_conduction_states_at_300_K_per_cm3": 2.5e+19, "conduction_bottom_at": "Γ", "distance_to_the_next_conduction_band_eV": 0.09, "hole_mass_mₑ": 1.8, "hole_masses_by_direction_mₑ": {"along b": 0.91, "along a": 2.7, "along c": 5.0}, "hole_mass_within_layers_mₑ": 3.5, "hole_density_of_states_mass_mₑ": 3.5, "effective_density_of_valence_states_at_300_K_per_cm3": 1.7e+20, "valence_top_at": "near k = (0.01, 0, 0.15)", "distance_to_the_next_valence_band_eV": 0.03}, "ground_state": {"method": "r²SCAN+rVV10", "program": "our DFT code", "energy_above_hull_meV_per_atom": 36, "magnetic_order_without_4f_moments": "none"}, "repeats": [{"of": "a calculation of effective masses", "report": ["Carrier masses, on the structure that our DFT code relaxed, by BoltzTraP2 on VASP's bands in r²SCAN+rVV10 without spin–orbit coupling, whose gap is 2.81 eV. They are averaged over the carriers in all of a band edge's valleys at 300 K, with one relaxation time. Below, k is in the reciprocal axes of the conventional cell.", "Electrons, whose edge lies at Γ: 0.27 mₑ along a, 1.44 along c and 3.12 along b, with a harmonic mean of 0.63. Within the layers the mass runs from 0.27 mₑ along a to 1.44 along c, with a harmonic mean of 0.45. Their density-of-states mass, with all bands and valleys, is 0.98 mₑ. At the edge's own wavevector, the next band lies 0.23 eV higher. Among the states within 0.1 eV of the edge, that vertical distance falls to about 0.09 eV.", "Holes, whose edge lies at a point near k = (0.01, 0, 0.15): 0.91 mₑ along b, 2.72 along a and 5.02 along c, with a harmonic mean of 1.79. Within the layers the mass runs from 2.72 mₑ along a to 5.02 along c, with a harmonic mean of 3.53. Their band comes within 0.02 eV of that edge at Γ, where the gap counts as direct. Their density-of-states mass, with all bands and valleys, is 3.51 mₑ. At the edge's own wavevector, the next band lies 0.14 eV lower. Among the states within 0.1 eV of the edge, that vertical distance falls to about 0.03 eV.", "Each run chooses its own uniform k-mesh, which here has 216 points, so part of any difference from another run may be the mesh's.", "The f projector that our DFT code uses for Tm was set by agreement with VASP, so the two codes aren't wholly independent here."], "run_times": {"this_calculation": ["BoltzTraP2, band interpolation and Boltzmann transport (10 atoms, 6 bands, 692 irreducible k-points): 40 s on 4 vCPUs (Intel Xeon)."]}}], "notes_on_the_results": {"notes": ["The valence band comes within 0.02 eV of its top at Γ too."]}, "run_times": {"this_property": ["Our DFT code, r²SCAN+rVV10 single point with band energies, 2 runs (10 atoms, 40 k-points): 12 s (bands at 1 k-point) and 35 s (bands at 50 k-points) on 4 vCPUs (Intel Xeon).", "Our DFT code, r²SCAN+rVV10 single point with band energies, 5 runs (10 atoms, 40 k-points): from 15 s (bands at 251 k-points) to 24 s (bands at 320 k-points) on 16 vCPUs (Intel Xeon), summing to 96 s.", "BoltzTraP2, band interpolation and Boltzmann transport (10 atoms, 6 bands, 690 irreducible k-points): 23 s on 4 vCPUs (Intel Xeon).", "Together these used 30 vCPU-minutes."]}}